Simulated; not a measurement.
{"formula": "BaSr3Zn3", "space_group": "R-3m", "property": "magnetic moments under pressure", "method": {"name": "r²SCAN, from cells of slightly less and more volume with the shape and atoms relaxed, at 0 K", "program": "dft", "known_error": "In our tests of r²SCAN on three strongly magnetic metals, the net moment's fall with pressure was within 12% of the measured one in two of them, but three times too small in YFe₂, and in 29 crystals whose d ln m/d ln V was 1 or more, another meta-GGA found no magnetic order in half, and typically differed by a factor of two in the rest."}, "notes": ["The remaining notes are on the crystal's structure and ground state.", "r²SCAN can give a metal moments that are too large, or that the real one lacks, and can choose the wrong order."], "caution": "Some of these results are doubtful; see the notes after them.", "structure": {"cell": {"a": 8.956, "c": 24.434}, "sites": [["Ba", "6c", 0, 0, 0.102], ["Sr", "18h", 0.1654, 0.8346, 0.4159], ["Zn", "18h", 0.1722, 0.8278, 0.6669]], "relaxed_in": "r²SCAN", "starting_structure": "a calculated one from the Alexandria database"}, "values": {"log_moment_slope_with_log_volume": -0.63, "hydrostatic_bulk_modulus_GPa": 14.6}, "ground_state": {"method": "r²SCAN", "program": "dft", "energy_above_hull_meV_per_atom": 66, "magnetic_order": "ferromagnetic", "kind_of_order_is_decided_in_this_method": false}, "notes_on_the_results": {"notes": ["With 2% less and more volume (steps of 0.02 in ln V), and the shape and atoms relaxed, in the same magnetic order, the pressure changes by +0.31 and −0.28 GPa, which is a bulk modulus of 14.6 GPa. Each 1% of volume changes a by 0.27% and c by 0.46%.", "The integral of the spin density's size, which is 0.18 μB per atom, changes by +1.16% when squeezed and by −1.36% when stretched, so d ln m/d ln V is −0.63. The net moment changes by +0.034 and −0.039 μB per formula unit.", "Its elastic constants didn't settle whether the structure is mechanically stable, and these results are for it with its symmetry kept.", "The remaining notes are on the crystal's structure and ground state.", "The magnetic order is undecided, since no order with opposed spins was tried."]}, "run_times": {"this_property": ["r²SCAN relaxation in a fixed cell, 5 runs (14 atoms, 196 k-points, spin-polarised): from 45 s (1 step) to 2.7 min (3 steps) on 16 vCPUs (Intel Xeon), summing to 8.7 min."]}}